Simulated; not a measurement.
{"material": "amorphous Ho₀.₅Sr₀.₅O₁.₀₇N₀.₁₂ on GaN", "family": "amorphous insulators on GaN and silicon carbide", "design": {"channel": "GaN", "host": "Sr", "guest": "Ho", "share": 0.5, "nitrogen": 0.1}, "what": "one periodic stack of amorphous Ho₀.₅Sr₀.₅O₁.₀₇N₀.₁₂ and GaN(0001), with two interfaces", "formula": "Ga120Ho24Sr24H18N126O60", "method": "Quenched from the melt with the learned potential PET-MAD, and partly relaxed in r²SCAN (our DFT code) with the channel's inner planes held. The barriers use this stack's line-up, HSE06 edges for the channel, and dielectric-dependent PBE0 edges for the vibrating glass. The channel is two mirrored halves, whose backs are capped with hydrogen and face each other across a gap.", "check_against_measurements": {"summary": "Barriers for holes were compared with 18 photoemission values from three groups, mostly of simple oxides on GaN. A change of insulator within one group's values was 0.63 eV off, against 1.03 eV for predicting no change, but among the metal oxides alone it was hardly better than predicting no change. Barriers for electrons failed the same check (1.6 eV off, no better than no change), and oxynitrides, the interface's own dipole and the other properties are unchecked.", "properties": {"barrier for holes": {"bar": "missed, with an error in a change of 0.63 eV, where 0.5 was allowed and predicting no change gives 1.03", "least_change_taken_as_resolved": "0.65 eV"}}, "failed": {"barrier for electrons": "an error in a change of 1.63 eV, against a bar of 0.50 and 1.60 for predicting no change"}}, "known_limit": "Against 12 measured cases on GaN and SiC, ten of this method's conduction edges were within about 0.8 eV, as often high as low. MgO's was about 3 eV too low, and that of an oxide of Al and Ti 1.5 eV too high. So a change in the barrier for electrons between insulators was no better than predicting none. Where our DFT code holds a lanthanide's 4f shell in the core, it uses pslibrary's PAW files with an added f projector. That projector was set by agreement with VASP, so a repeat in VASP isn't wholly independent.", "caveats": ["The learned potential treated Ho as Y. DFT has Ho with its 4f shell in the core, so the edges leave out any 4f levels.", "By our own rule, a cell is partly crystallised if its cations' strongest Bragg peak is over half a perfect crystal's. Glassy ones have 0.15 to 0.4 of it, and some lie between.", "The hybrid's gaps of these glasses can miss those of real films by about 2 eV either way. Silica's is 9.9 eV against a measured 8.9 (Afanas'ev and Stesmans, 2000), and MgO's barriers on GaN are 2.3 eV for holes and 0.1 for electrons, against a measured 1.2 and 2.8 (Supardan and colleagues, 2019)."], "quench_ps": 13.8, "partly_crystallised": false, "strongest_bragg_peak_of_the_cations": 0.392, "barriers_ev": {"electrons": 1.205, "holes": -0.684}, "r2scan_gap_at_one_k_point_ev": 0.166, "largest_force_left_ev_angstrom": 0.3, "structure_from_learned_potential": {"lattice_angstrom": [[9.567, 5.524, 0.0], [-9.567, 5.524, 0.0], [0.0, 0.0, 49.375]], "sites_fractional": [["Ga", 0.9948, 0.5022, 0.5691], ["Ga", 0.1809, 0.8407, 0.5697], ["Ga", 0.9873, 0.9865, 0.5688], ["Ga", 0.1656, 0.3354, 0.5704], ["Ga", 0.3321, 0.6675, 0.559], ["Ga", 0.3232, 0.169, 0.5696], ["Ga", 0.5102, 0.5128, 0.5708], ["Ga", 0.6601, 0.841, 0.5688], ["Ga", 0.504, 0.0167, 0.5693], ["Ga", 0.6655, 0.333, 0.5591], ["Ga", 0.8338, 0.6692, 0.5677], ["Ga", 0.8446, 0.1722, 0.5689], ["N", 0.164, 0.6675, 0.5552], ["N", 0.3371, 0.0109, 0.5554], ["N", 0.1557, 0.1637, 0.5563], ["N", 0.3374, 0.5009, 0.5561], ["N", 0.4952, 0.8428, 0.5552], ["N", 0.4968, 0.3369, 0.5572], ["N", 0.6687, 0.677, 0.5554], ["N", 0.8295, 0.9998, 0.5551], ["N", 0.6755, 0.1702, 0.5543], ["N", 0.8311, 0.5022, 0.5537], ["N", 0.0075, 0.8314, 0.5559], ["N", 0.0049, 0.3418, 0.5556], ["Ga", 0.1636, 0.667, 0.5148], ["Ga", 0.3335, 0.0012, 0.5159], ["Ga", 0.1642, 0.1656, 0.5163], ["Ga", 0.3333, 0.4969, 0.5152], ["Ga", 0.5024, 0.8369, 0.5147], ["Ga", 0.4967, 0.3334, 0.5153], ["Ga", 0.667, 0.6682, 0.5159], ["Ga", 0.8335, 0.0, 0.5157], ["Ga", 0.6682, 0.1647, 0.5145], ["Ga", 0.8354, 0.5025, 0.5142], ["Ga", 0.0015, 0.8338, 0.516], ["Ga", 0.0008, 0.3342, 0.5161], ["N", 0.0, 0.5, 0.5027], ["N", 0.1667, 0.8333, 0.5027], ["N", 0.0, 0.0, 0.5027], ["N", 0.1667, 0.3333, 0.5027], ["N", 0.3333, 0.6667, 0.5027], ["N", 0.3333, 0.1667, 0.5027], ["N", 0.5, 0.5, 0.5027], ["N", 0.6667, 0.8333, 0.5027], ["N", 0.5, 0.0, 0.5027], ["N", 0.6667, 0.3333, 0.5027], ["N", 0.8333, 0.6667, 0.5027], ["N", 0.8333, 0.1667, 0.5027], ["Ga", 0.0, 0.5, 0.4631], ["Ga", 0.1667, 0.8333, 0.4631], ["Ga", 0.0, 0.0, 0.4631], ["Ga", 0.1667, 0.3333, 0.4631], ["Ga", 0.3333, 0.6667, 0.4631], ["Ga", 0.3333, 0.1667, 0.4631], ["Ga", 0.5, 0.5, 0.4631], ["Ga", 0.6667, 0.8333, 0.4631], ["Ga", 0.5, 0.0, 0.4631], ["Ga", 0.6667, 0.3333, 0.4631], ["Ga", 0.8333, 0.6667, 0.4631], ["Ga", 0.8333, 0.1667, 0.4631], ["N", 0.1667, 0.6667, 0.4501], ["N", 0.3333, 1.0, 0.4501], ["N", 0.1667, 0.1667, 0.4501], ["N", 0.3333, 0.5, 0.4501], ["N", 0.5, 0.8333, 0.4501], ["N", 0.5, 0.3333, 0.4501], ["N", 0.6667, 0.6667, 0.4501], ["N", 0.8333, 1.0, 0.4501], ["N", 0.6667, 0.1667, 0.4501], ["N", 0.8333, 0.5, 0.4501], ["N", 0.0, 0.8333, 0.4501], ["N", 1.0, 0.3333, 0.4501], ["Ga", 0.1667, 0.6667, 0.4105], ["Ga", 0.3333, 1.0, 0.4105], ["Ga", 0.1667, 0.1667, 0.4105], ["Ga", 0.3333, 0.5, 0.4105], ["Ga", 0.5, 0.8333, 0.4105], ["Ga", 0.5, 0.3333, 0.4105], ["Ga", 0.6667, 0.6667, 0.4105], ["Ga", 0.8333, 1.0, 0.4105], ["Ga", 0.6667, 0.1667, 0.4105], ["Ga", 0.8333, 0.5, 0.4105], ["Ga", 0.0, 0.8333, 0.4105], ["Ga", 1.0, 0.3333, 0.4105], ["N", 0.0, 0.5, 0.3975], ["N", 0.1667, 0.8333, 0.3975], ["N", 0.0, 0.0, 0.3975], ["N", 0.1667, 0.3333, 0.3975], ["N", 0.3333, 0.6667, 0.3975], ["N", 0.3333, 0.1667, 0.3975], ["N", 0.5, 0.5, 0.3975], ["N", 0.6667, 0.8333, 0.3975], ["N", 0.5, 0.0, 0.3975], ["N", 0.6667, 0.3333, 0.3975], ["N", 0.8333, 0.6667, 0.3975], ["N", 0.8333, 0.1667, 0.3975], ["Ga", 0.0, 0.5, 0.3579], ["Ga", 0.1667, 0.8333, 0.3579], ["Ga", 0.0, 0.0, 0.3579], ["Ga", 0.1667, 0.3333, 0.3579], ["Ga", 0.3333, 0.6667, 0.3579], ["Ga", 0.3333, 0.1667, 0.3579], ["Ga", 0.5, 0.5, 0.3579], ["Ga", 0.6667, 0.8333, 0.3579], ["Ga", 0.5, 0.0, 0.3579], ["Ga", 0.6667, 0.3333, 0.3579], ["Ga", 0.8333, 0.6667, 0.3579], ["Ga", 0.8333, 0.1667, 0.3579], ["N", 0.1667, 0.6667, 0.3449], ["N", 0.3333, 1.0, 0.3449], ["N", 0.1667, 0.1667, 0.3449], ["N", 0.3333, 0.5, 0.3449], ["N", 0.5, 0.8333, 0.3449], ["N", 0.5, 0.3333, 0.3449], ["N", 0.6667, 0.6667, 0.3449], ["N", 0.8333, 1.0, 0.3449], ["N", 0.6667, 0.1667, 0.3449], ["N", 0.8333, 0.5, 0.3449], ["N", 0.0, 0.8333, 0.3449], ["N", 1.0, 0.3333, 0.3449], ["H", 0.3333, 1.0, 0.3242], ["H", 0.1667, 0.1667, 0.3242], ["H", 0.3333, 0.5, 0.3242], ["H", 0.5, 0.8333, 0.3242], ["H", 0.6667, 0.6667, 0.3242], ["H", 0.6667, 0.1667, 0.3242], ["H", 0.8333, 0.5, 0.3242], ["H", 0.0, 0.8333, 0.3242], ["H", 1.0, 0.3333, 0.3242], ["Ga", 0.0061, 0.4986, 0.9989], ["Ga", 0.1657, 0.837, 0.9983], ["Ga", 0.0007, 0.0036, 0.009], ["Ga", 0.1596, 0.3245, 0.9983], ["Ga", 0.3348, 0.6661, 0.0069], ["Ga", 0.34, 0.1669, 0.9973], ["Ga", 0.4994, 0.5018, 0.9986], ["Ga", 0.6751, 0.835, 0.9973], ["Ga", 0.4992, 0.9913, 0.9987], ["Ga", 0.6641, 0.3305, 0.0082], ["Ga", 0.8319, 0.6657, 0.0079], ["Ga", 0.8309, 0.1715, 0.9977], ["N", 0.1674, 0.6703, 0.0123], ["N", 0.3347, 0.9986, 0.0117], ["N", 0.1735, 0.1665, 0.0129], ["N", 0.3282, 0.4936, 0.0119], ["N", 0.5071, 0.8292, 0.0131], ["N", 0.4995, 0.3366, 0.013], ["N", 0.6657, 0.6668, 0.013], ["N", 0.8328, 0.0052, 0.0126], ["N", 0.6627, 0.1621, 0.0132], ["N", 0.8368, 0.4993, 0.0124], ["N", 0.9989, 0.8331, 0.0141], ["N", 0.9983, 0.3311, 0.0127], ["Ga", 0.1656, 0.6674, 0.0531], ["Ga", 0.3341, 0.0004, 0.0518], ["Ga", 0.1705, 0.1696, 0.0534], ["Ga", 0.3322, 0.4975, 0.053], ["Ga", 0.5023, 0.8346, 0.0533], ["Ga", 0.4975, 0.3334, 0.0534], ["Ga", 0.664, 0.667, 0.0534], ["Ga", 0.8306, 0.0008, 0.0533], ["Ga", 0.6663, 0.1636, 0.0535], ["Ga", 0.8353, 0.4995, 0.0545], ["Ga", 0.0021, 0.8336, 0.0548], ["Ga", 0.9998, 0.3323, 0.0523], ["N", 0.0, 0.5, 0.0656], ["N", 0.1667, 0.8333, 0.0656], ["N", 0.0, 0.0, 0.0656], ["N", 0.1667, 0.3333, 0.0656], ["N", 0.3333, 0.6667, 0.0656], ["N", 0.3333, 0.1667, 0.0656], ["N", 0.5, 0.5, 0.0656], ["N", 0.6667, 0.8333, 0.0656], ["N", 0.5, 0.0, 0.0656], ["N", 0.6667, 0.3333, 0.0656], ["N", 0.8333, 0.6667, 0.0656], ["N", 0.8333, 0.1667, 0.0656], ["Ga", 0.0, 0.5, 0.1052], ["Ga", 0.1667, 0.8333, 0.1052], ["Ga", 0.0, 0.0, 0.1052], ["Ga", 0.1667, 0.3333, 0.1052], ["Ga", 0.3333, 0.6667, 0.1052], ["Ga", 0.3333, 0.1667, 0.1052], ["Ga", 0.5, 0.5, 0.1052], ["Ga", 0.6667, 0.8333, 0.1052], ["Ga", 0.5, 0.0, 0.1052], ["Ga", 0.6667, 0.3333, 0.1052], ["Ga", 0.8333, 0.6667, 0.1052], ["Ga", 0.8333, 0.1667, 0.1052], ["N", 0.1667, 0.6667, 0.1182], ["N", 0.3333, 1.0, 0.1182], ["N", 0.1667, 0.1667, 0.1182], ["N", 0.3333, 0.5, 0.1182], ["N", 0.5, 0.8333, 0.1182], ["N", 0.5, 0.3333, 0.1182], ["N", 0.6667, 0.6667, 0.1182], ["N", 0.8333, 1.0, 0.1182], ["N", 0.6667, 0.1667, 0.1182], ["N", 0.8333, 0.5, 0.1182], ["N", 0.0, 0.8333, 0.1182], ["N", 1.0, 0.3333, 0.1182], ["Ga", 0.1667, 0.6667, 0.1578], ["Ga", 0.3333, 1.0, 0.1578], ["Ga", 0.1667, 0.1667, 0.1578], ["Ga", 0.3333, 0.5, 0.1578], ["Ga", 0.5, 0.8333, 0.1578], ["Ga", 0.5, 0.3333, 0.1578], ["Ga", 0.6667, 0.6667, 0.1578], ["Ga", 0.8333, 1.0, 0.1578], ["Ga", 0.6667, 0.1667, 0.1578], ["Ga", 0.8333, 0.5, 0.1578], ["Ga", 0.0, 0.8333, 0.1578], ["Ga", 1.0, 0.3333, 0.1578], ["N", 0.0, 0.5, 0.1708], ["N", 0.1667, 0.8333, 0.1708], ["N", 0.0, 0.0, 0.1708], ["N", 0.1667, 0.3333, 0.1708], ["N", 0.3333, 0.6667, 0.1708], ["N", 0.3333, 0.1667, 0.1708], ["N", 0.5, 0.5, 0.1708], ["N", 0.6667, 0.8333, 0.1708], ["N", 0.5, 0.0, 0.1708], ["N", 0.6667, 0.3333, 0.1708], ["N", 0.8333, 0.6667, 0.1708], ["N", 0.8333, 0.1667, 0.1708], ["Ga", 0.0, 0.5, 0.2104], ["Ga", 0.1667, 0.8333, 0.2104], ["Ga", 0.0, 0.0, 0.2104], ["Ga", 0.1667, 0.3333, 0.2104], ["Ga", 0.3333, 0.6667, 0.2104], ["Ga", 0.3333, 0.1667, 0.2104], ["Ga", 0.5, 0.5, 0.2104], ["Ga", 0.6667, 0.8333, 0.2104], ["Ga", 0.5, 0.0, 0.2104], ["Ga", 0.6667, 0.3333, 0.2104], ["Ga", 0.8333, 0.6667, 0.2104], ["Ga", 0.8333, 0.1667, 0.2104], ["N", 0.1667, 0.6667, 0.2234], ["N", 0.3333, 1.0, 0.2234], ["N", 0.1667, 0.1667, 0.2234], ["N", 0.3333, 0.5, 0.2234], ["N", 0.5, 0.8333, 0.2234], ["N", 0.5, 0.3333, 0.2234], ["N", 0.6667, 0.6667, 0.2234], ["N", 0.8333, 1.0, 0.2234], ["N", 0.6667, 0.1667, 0.2234], ["N", 0.8333, 0.5, 0.2234], ["N", 0.0, 0.8333, 0.2234], ["N", 1.0, 0.3333, 0.2234], ["H", 0.3333, 1.0, 0.244], ["H", 0.1667, 0.1667, 0.244], ["H", 0.3333, 0.5, 0.244], ["H", 0.5, 0.8333, 0.244], ["H", 0.6667, 0.6667, 0.244], ["H", 0.6667, 0.1667, 0.244], ["H", 0.8333, 0.5, 0.244], ["H", 0.0, 0.8333, 0.244], ["H", 1.0, 0.3333, 0.244], ["O", 0.6577, 0.7733, 0.8092], ["O", 0.1675, 0.4283, 0.9048], ["Ho", 0.664, 0.7696, 0.7576], ["O", 0.8672, 0.7081, 0.925], ["O", 0.1512, 0.6177, 0.6608], ["Ho", 0.684, 0.3323, 0.8192], ["O", 0.7043, 0.5237, 0.805], ["Ho", 0.2437, 0.5215, 0.6901], ["Sr", 0.2133, 0.9064, 0.8669], ["O", 0.5905, 0.7859, 0.9065], ["O", 0.1603, 0.0614, 0.897], ["O", 0.4874, 0.2661, 0.6565], ["O", 0.3984, 0.0794, 0.7086], ["O", 0.9712, 0.5147, 0.6052], ["Ho", 0.6949, 0.0534, 0.631], ["O", 0.519, 0.8911, 0.8479], ["O", 0.5399, 0.0855, 0.6045], ["O", 0.7839, 0.6291, 0.6598], ["O", 0.6769, 0.7617, 0.7136], ["Sr", 0.8989, 0.8395, 0.6891], ["Ho", 0.9949, 0.3175, 0.9344], ["O", 0.845, 0.8086, 0.8632], ["Sr", 0.7877, 0.565, 0.8795], ["O", 0.8918, 0.8572, 0.7673], ["O", 0.3188, 0.3174, 0.8017], ["Sr", 0.7117, 0.4237, 0.6277], ["Ho", 0.0343, 0.6591, 0.9332], ["N", 0.6226, 0.2179, 0.776], ["Ho", 0.0219, 0.4425, 0.8706], ["Ho", 0.5042, 0.5358, 0.8063], ["O", 0.0728, 0.2814, 0.7727], ["Sr", 0.0008, 0.9653, 0.9392], ["O", 0.9211, 0.5066, 0.7528], ["O", 0.5724, 0.451, 0.9076], ["O", 0.7799, 0.2569, 0.6573], ["Ho", 0.2498, 0.1739, 0.7001], ["O", 0.0224, 0.3767, 0.7074], ["Sr", 0.0265, 0.7283, 0.63], ["O", 0.4787, 0.9497, 0.6577], ["O", 0.5062, 0.5219, 0.9621], ["Sr", 0.5748, 0.5266, 0.6967], ["Ho", 0.0922, 0.207, 0.8111], ["Ho", 0.6263, 0.7749, 0.8582], ["O", 0.3387, 0.7172, 0.7128], ["O", 0.8056, 0.1829, 0.9611], ["Sr", 0.3278, 0.341, 0.9336], ["Sr", 0.1925, 0.6619, 0.7546], ["O", 0.8738, 0.1719, 0.6055], ["Ho", 0.6516, 0.6604, 0.9316], ["Ho", 0.0803, 0.1084, 0.6286], ["O", 0.9057, 0.4482, 0.9096], ["O", 0.2412, 0.8502, 0.6059], ["Ho", 0.7227, 0.7465, 0.6272], ["Sr", 0.3953, 0.3262, 0.8663], ["Ho", 0.293, 0.3753, 0.7572], ["Sr", 0.3383, 0.6683, 0.8927], ["O", 0.5864, 0.1081, 0.9139], ["Sr", 0.3333, 0.6935, 0.8221], ["Sr", 0.6687, 0.0003, 0.8065], ["Ho", 0.6024, 0.2023, 0.6872], ["Ho", 0.9821, 0.0395, 0.8729], ["Ho", 0.9184, 0.1568, 0.6891], ["O", 0.8226, 0.3941, 0.8537], ["Sr", 0.8831, 0.7851, 0.8131], ["N", 0.4934, 0.2006, 0.8421], ["O", 0.2717, 0.9075, 0.7674], ["Sr", 0.6703, 0.3238, 0.9347], ["O", 0.1639, 0.9927, 0.6564], ["O", 0.6811, 0.3901, 0.713], ["O", 0.2902, 0.1643, 0.6069], ["O", 0.2565, 0.1617, 0.7475], ["Sr", 0.9281, 0.5331, 0.7012], ["O", 0.6191, 0.8473, 0.6058], ["Ho", 0.0919, 0.939, 0.7471], ["N", 0.7818, 0.9544, 0.6615], ["O", 0.1296, 0.2803, 0.9622], ["Sr", 0.3496, 0.9915, 0.9355], ["O", 0.3697, 0.1868, 0.9609], ["O", 0.5026, 0.9524, 0.9633], ["O", 0.1769, 0.3407, 0.6075], ["O", 0.1026, 0.0285, 0.8312], ["O", 0.2134, 0.7851, 0.9083], ["O", 0.5877, 0.9154, 0.7621], ["O", 0.3422, 0.5796, 0.781], ["O", 0.8942, 0.086, 0.9125], ["Sr", 0.3705, 0.3925, 0.6371], ["Sr", 0.8816, 0.271, 0.7502], ["Ho", 0.6991, 0.4383, 0.7577], ["Sr", 0.644, 0.1293, 0.8683], ["N", 0.451, 0.569, 0.8496], ["O", 0.7302, 0.8482, 0.9613], ["O", 0.1607, 0.6505, 0.8551], ["O", 0.1275, 0.8426, 0.9625], ["O", 0.056, 0.7854, 0.7159], ["Ho", 0.4938, 0.033, 0.7473], ["Ho", 0.5802, 0.8549, 0.6896], ["Ho", 0.3687, 0.0576, 0.6319], ["O", 0.5376, 0.5411, 0.6075], ["O", 0.8167, 0.6466, 0.604], ["O", 0.0291, 0.0615, 0.7111], ["O", 0.3276, 0.3933, 0.7103], ["N", 0.8764, 0.1371, 0.8377], ["N", 0.9904, 0.2371, 0.8501], ["Ho", 0.6754, 0.9898, 0.9342], ["O", 0.0133, 0.4976, 0.9623], ["Sr", 0.0161, 0.3812, 0.6343], ["O", 0.6855, 0.0813, 0.7104], ["Sr", 0.255, 0.8508, 0.6879], ["Sr", 0.3701, 0.7333, 0.6279], ["Sr", 0.3454, 0.1162, 0.7996], ["O", 0.9418, 0.9304, 0.6055], ["O", 0.5551, 0.5296, 0.7578], ["O", 0.45, 0.6286, 0.6642], ["O", 0.123, 0.2564, 0.664]]}, "structure_after_r2scan": {"lattice_angstrom": [[9.567, 5.524, 0.0], [-9.567, 5.524, 0.0], [0.0, 0.0, 49.375]], "sites_fractional": [["Ga", 0.9951, 0.5011, 0.5697], ["Ga", 0.1798, 0.8391, 0.5705], ["Ga", 0.988, 0.9881, 0.5697], ["Ga", 0.1656, 0.3329, 0.5708], ["Ga", 0.3326, 0.6678, 0.5599], ["Ga", 0.3236, 0.1661, 0.57], ["Ga", 0.5114, 0.5107, 0.5717], ["Ga", 0.6612, 0.8384, 0.5697], ["Ga", 0.503, 0.0129, 0.5695], ["Ga", 0.6647, 0.3314, 0.5601], ["Ga", 0.8352, 0.67, 0.5691], ["Ga", 0.841, 0.1703, 0.5691], ["N", 0.1641, 0.6667, 0.5551], ["N", 0.3365, 0.0082, 0.5554], ["N", 0.1572, 0.1628, 0.5563], ["N", 0.3383, 0.501, 0.5566], ["N", 0.4969, 0.8412, 0.5552], ["N", 0.4961, 0.335, 0.5568], ["N", 0.6693, 0.6751, 0.5557], ["N", 0.8291, 0.9987, 0.5553], ["N", 0.6733, 0.1689, 0.554], ["N", 0.8304, 0.5016, 0.5544], ["N", 0.0075, 0.8323, 0.5562], ["N", 0.0046, 0.3399, 0.5558], ["Ga", 0.1637, 0.667, 0.5152], ["Ga", 0.3334, 0.001, 0.5163], ["Ga", 0.1642, 0.1653, 0.5167], ["Ga", 0.3336, 0.497, 0.5158], ["Ga", 0.5025, 0.8368, 0.5152], ["Ga", 0.4966, 0.3332, 0.5158], ["Ga", 0.6673, 0.6682, 0.5165], ["Ga", 0.8333, 0.9997, 0.5162], ["Ga", 0.6681, 0.1649, 0.5148], ["Ga", 0.8351, 0.5025, 0.515], ["Ga", 0.0016, 0.8339, 0.5167], ["Ga", 0.0008, 0.3341, 0.5165], ["N", 0.0, 0.5, 0.5027], ["N", 0.1667, 0.8333, 0.5027], ["N", 0.0, 0.0, 0.5027], ["N", 0.1667, 0.3333, 0.5027], ["N", 0.3333, 0.6667, 0.5027], ["N", 0.3333, 0.1667, 0.5027], ["N", 0.5, 0.5, 0.5027], ["N", 0.6667, 0.8333, 0.5027], ["N", 0.5, 0.0, 0.5027], ["N", 0.6667, 0.3333, 0.5027], ["N", 0.8333, 0.6667, 0.5027], ["N", 0.8333, 0.1667, 0.5027], ["Ga", 0.0, 0.5, 0.4631], ["Ga", 0.1667, 0.8333, 0.4631], ["Ga", 0.0, 0.0, 0.4631], ["Ga", 0.1667, 0.3333, 0.4631], ["Ga", 0.3333, 0.6667, 0.4631], ["Ga", 0.3333, 0.1667, 0.4631], ["Ga", 0.5, 0.5, 0.4631], ["Ga", 0.6667, 0.8333, 0.4631], ["Ga", 0.5, 0.0, 0.4631], ["Ga", 0.6667, 0.3333, 0.4631], ["Ga", 0.8333, 0.6667, 0.4631], ["Ga", 0.8333, 0.1667, 0.4631], ["N", 0.1667, 0.6667, 0.4501], ["N", 0.3333, 1.0, 0.4501], ["N", 0.1667, 0.1667, 0.4501], ["N", 0.3333, 0.5, 0.4501], ["N", 0.5, 0.8333, 0.4501], ["N", 0.5, 0.3333, 0.4501], ["N", 0.6667, 0.6667, 0.4501], ["N", 0.8333, 1.0, 0.4501], ["N", 0.6667, 0.1667, 0.4501], ["N", 0.8333, 0.5, 0.4501], ["N", 0.0, 0.8333, 0.4501], ["N", 1.0, 0.3333, 0.4501], ["Ga", 0.1667, 0.6667, 0.4105], ["Ga", 0.3333, 1.0, 0.4105], ["Ga", 0.1667, 0.1667, 0.4105], ["Ga", 0.3333, 0.5, 0.4105], ["Ga", 0.5, 0.8333, 0.4105], ["Ga", 0.5, 0.3333, 0.4105], ["Ga", 0.6667, 0.6667, 0.4105], ["Ga", 0.8333, 1.0, 0.4105], ["Ga", 0.6667, 0.1667, 0.4105], ["Ga", 0.8333, 0.5, 0.4105], ["Ga", 0.0, 0.8333, 0.4105], ["Ga", 1.0, 0.3333, 0.4105], ["N", 0.0, 0.5, 0.3975], ["N", 0.1667, 0.8333, 0.3975], ["N", 0.0, 0.0, 0.3975], ["N", 0.1667, 0.3333, 0.3975], ["N", 0.3333, 0.6667, 0.3975], ["N", 0.3333, 0.1667, 0.3975], ["N", 0.5, 0.5, 0.3975], ["N", 0.6667, 0.8333, 0.3975], ["N", 0.5, 0.0, 0.3975], ["N", 0.6667, 0.3333, 0.3975], ["N", 0.8333, 0.6667, 0.3975], ["N", 0.8333, 0.1667, 0.3975], ["Ga", 0.0, 0.5, 0.3579], ["Ga", 0.1667, 0.8333, 0.3579], ["Ga", 0.0, 0.0, 0.3579], ["Ga", 0.1667, 0.3333, 0.3579], ["Ga", 0.3333, 0.6667, 0.3579], ["Ga", 0.3333, 0.1667, 0.3579], ["Ga", 0.5, 0.5, 0.3579], ["Ga", 0.6667, 0.8333, 0.3579], ["Ga", 0.5, 0.0, 0.3579], ["Ga", 0.6667, 0.3333, 0.3579], ["Ga", 0.8333, 0.6667, 0.3579], ["Ga", 0.8333, 0.1667, 0.3579], ["N", 0.1667, 0.6667, 0.3449], ["N", 0.3333, 1.0, 0.3449], ["N", 0.1667, 0.1667, 0.3449], ["N", 0.3333, 0.5, 0.3449], ["N", 0.5, 0.8333, 0.3449], ["N", 0.5, 0.3333, 0.3449], ["N", 0.6667, 0.6667, 0.3449], ["N", 0.8333, 1.0, 0.3449], ["N", 0.6667, 0.1667, 0.3449], ["N", 0.8333, 0.5, 0.3449], ["N", 0.0, 0.8333, 0.3449], ["N", 1.0, 0.3333, 0.3449], ["H", 0.3333, 1.0, 0.3242], ["H", 0.1667, 0.1667, 0.3242], ["H", 0.3333, 0.5, 0.3242], ["H", 0.5, 0.8333, 0.3242], ["H", 0.6667, 0.6667, 0.3242], ["H", 0.6667, 0.1667, 0.3242], ["H", 0.8333, 0.5, 0.3242], ["H", 0.0, 0.8333, 0.3242], ["H", 1.0, 0.3333, 0.3242], ["Ga", 0.0035, 0.4966, 0.9989], ["Ga", 0.1669, 0.8342, 0.9981], ["Ga", 0.9987, 0.0031, 0.0083], ["Ga", 0.1597, 0.3248, 0.9983], ["Ga", 0.336, 0.6659, 0.0055], ["Ga", 0.3363, 0.1644, 0.9967], ["Ga", 0.4975, 0.4979, 0.9982], ["Ga", 0.6754, 0.8319, 0.9975], ["Ga", 0.5043, 0.9938, 0.9984], ["Ga", 0.6625, 0.3349, 0.9941], ["Ga", 0.8321, 0.6619, 0.0062], ["Ga", 0.8274, 0.1709, 0.9977], ["N", 0.1688, 0.6687, 0.0124], ["N", 0.3351, 0.9964, 0.0115], ["N", 0.1703, 0.1651, 0.0132], ["N", 0.3274, 0.4939, 0.0123], ["N", 0.5078, 0.8276, 0.0131], ["N", 0.4952, 0.333, 0.0122], ["N", 0.666, 0.664, 0.013], ["N", 0.8311, 0.0033, 0.0128], ["N", 0.6624, 0.1651, 0.0125], ["N", 0.84, 0.5004, 0.0131], ["N", 0.9988, 0.8333, 0.0134], ["N", 0.9977, 0.3294, 0.0128], ["Ga", 0.1652, 0.6666, 0.0525], ["Ga", 0.3348, 0.0008, 0.0512], ["Ga", 0.171, 0.1697, 0.0529], ["Ga", 0.3326, 0.4974, 0.0524], ["Ga", 0.5023, 0.8348, 0.0527], ["Ga", 0.4999, 0.3328, 0.0512], ["Ga", 0.6643, 0.666, 0.0528], ["Ga", 0.8302, 0.0013, 0.0528], ["Ga", 0.6659, 0.1671, 0.0514], ["Ga", 0.8333, 0.4967, 0.0526], ["Ga", 0.0012, 0.8327, 0.0539], ["Ga", 0.9991, 0.3321, 0.0519], ["N", 0.0, 0.5, 0.0656], ["N", 0.1667, 0.8333, 0.0656], ["N", 0.0, 0.0, 0.0656], ["N", 0.1667, 0.3333, 0.0656], ["N", 0.3333, 0.6667, 0.0656], ["N", 0.3333, 0.1667, 0.0656], ["N", 0.5, 0.5, 0.0656], ["N", 0.6667, 0.8333, 0.0656], ["N", 0.5, 0.0, 0.0656], ["N", 0.6667, 0.3333, 0.0656], ["N", 0.8333, 0.6667, 0.0656], ["N", 0.8333, 0.1667, 0.0656], ["Ga", 0.0, 0.5, 0.1052], ["Ga", 0.1667, 0.8333, 0.1052], ["Ga", 0.0, 0.0, 0.1052], ["Ga", 0.1667, 0.3333, 0.1052], ["Ga", 0.3333, 0.6667, 0.1052], ["Ga", 0.3333, 0.1667, 0.1052], ["Ga", 0.5, 0.5, 0.1052], ["Ga", 0.6667, 0.8333, 0.1052], ["Ga", 0.5, 0.0, 0.1052], ["Ga", 0.6667, 0.3333, 0.1052], ["Ga", 0.8333, 0.6667, 0.1052], ["Ga", 0.8333, 0.1667, 0.1052], ["N", 0.1667, 0.6667, 0.1182], ["N", 0.3333, 1.0, 0.1182], ["N", 0.1667, 0.1667, 0.1182], ["N", 0.3333, 0.5, 0.1182], ["N", 0.5, 0.8333, 0.1182], ["N", 0.5, 0.3333, 0.1182], ["N", 0.6667, 0.6667, 0.1182], ["N", 0.8333, 1.0, 0.1182], ["N", 0.6667, 0.1667, 0.1182], ["N", 0.8333, 0.5, 0.1182], ["N", 0.0, 0.8333, 0.1182], ["N", 1.0, 0.3333, 0.1182], ["Ga", 0.1667, 0.6667, 0.1578], ["Ga", 0.3333, 1.0, 0.1578], ["Ga", 0.1667, 0.1667, 0.1578], ["Ga", 0.3333, 0.5, 0.1578], ["Ga", 0.5, 0.8333, 0.1578], ["Ga", 0.5, 0.3333, 0.1578], ["Ga", 0.6667, 0.6667, 0.1578], ["Ga", 0.8333, 1.0, 0.1578], ["Ga", 0.6667, 0.1667, 0.1578], ["Ga", 0.8333, 0.5, 0.1578], ["Ga", 0.0, 0.8333, 0.1578], ["Ga", 1.0, 0.3333, 0.1578], ["N", 0.0, 0.5, 0.1708], ["N", 0.1667, 0.8333, 0.1708], ["N", 0.0, 0.0, 0.1708], ["N", 0.1667, 0.3333, 0.1708], ["N", 0.3333, 0.6667, 0.1708], ["N", 0.3333, 0.1667, 0.1708], ["N", 0.5, 0.5, 0.1708], ["N", 0.6667, 0.8333, 0.1708], ["N", 0.5, 0.0, 0.1708], ["N", 0.6667, 0.3333, 0.1708], ["N", 0.8333, 0.6667, 0.1708], ["N", 0.8333, 0.1667, 0.1708], ["Ga", 0.0, 0.5, 0.2104], ["Ga", 0.1667, 0.8333, 0.2104], ["Ga", 0.0, 0.0, 0.2104], ["Ga", 0.1667, 0.3333, 0.2104], ["Ga", 0.3333, 0.6667, 0.2104], ["Ga", 0.3333, 0.1667, 0.2104], ["Ga", 0.5, 0.5, 0.2104], ["Ga", 0.6667, 0.8333, 0.2104], ["Ga", 0.5, 0.0, 0.2104], ["Ga", 0.6667, 0.3333, 0.2104], ["Ga", 0.8333, 0.6667, 0.2104], ["Ga", 0.8333, 0.1667, 0.2104], ["N", 0.1667, 0.6667, 0.2234], ["N", 0.3333, 1.0, 0.2234], ["N", 0.1667, 0.1667, 0.2234], ["N", 0.3333, 0.5, 0.2234], ["N", 0.5, 0.8333, 0.2234], ["N", 0.5, 0.3333, 0.2234], ["N", 0.6667, 0.6667, 0.2234], ["N", 0.8333, 1.0, 0.2234], ["N", 0.6667, 0.1667, 0.2234], ["N", 0.8333, 0.5, 0.2234], ["N", 0.0, 0.8333, 0.2234], ["N", 1.0, 0.3333, 0.2234], ["H", 0.3333, 1.0, 0.244], ["H", 0.1667, 0.1667, 0.244], ["H", 0.3333, 0.5, 0.244], ["H", 0.5, 0.8333, 0.244], ["H", 0.6667, 0.6667, 0.244], ["H", 0.6667, 0.1667, 0.244], ["H", 0.8333, 0.5, 0.244], ["H", 0.0, 0.8333, 0.244], ["H", 1.0, 0.3333, 0.244], ["O", 0.6596, 0.7493, 0.8095], ["O", 0.1735, 0.4177, 0.9048], ["Ho", 0.6375, 0.7346, 0.7601], ["O", 0.8749, 0.7026, 0.925], ["O", 0.1495, 0.6099, 0.6614], ["Ho", 0.6953, 0.3147, 0.8192], ["O", 0.7132, 0.5026, 0.804], ["Ho", 0.2354, 0.5035, 0.6903], ["Sr", 0.1492, 0.8557, 0.8668], ["O", 0.6048, 0.7764, 0.9061], ["O", 0.1505, 0.0467, 0.8934], ["O", 0.5004, 0.2603, 0.6549], ["O", 0.402, 0.0813, 0.7095], ["O", 0.9746, 0.5151, 0.6055], ["Ho", 0.6874, 0.0415, 0.6322], ["O", 0.5321, 0.8683, 0.8482], ["O", 0.5382, 0.0758, 0.6044], ["O", 0.7893, 0.6318, 0.6612], ["O", 0.6493, 0.7394, 0.7158], ["Sr", 0.8788, 0.8287, 0.6972], ["Ho", 0.0018, 0.3141, 0.9349], ["O", 0.8645, 0.7949, 0.8623], ["Sr", 0.7765, 0.5363, 0.8792], ["O", 0.8701, 0.8161, 0.764], ["O", 0.3227, 0.3029, 0.8034], ["Sr", 0.717, 0.4298, 0.6298], ["Ho", 0.0325, 0.6454, 0.9331], ["N", 0.6407, 0.2098, 0.7752], ["Ho", 0.0264, 0.411, 0.8694], ["Ho", 0.5176, 0.5129, 0.8085], ["O", 0.0943, 0.2988, 0.7737], ["Sr", 0.0234, 0.9648, 0.9384], ["O", 0.9389, 0.507, 0.7529], ["O", 0.5828, 0.4486, 0.9113], ["O", 0.7775, 0.2357, 0.6585], ["Ho", 0.2297, 0.1506, 0.7055], ["O", 0.0161, 0.3679, 0.7057], ["Sr", 0.0316, 0.7269, 0.6332], ["O", 0.471, 0.9385, 0.6573], ["O", 0.4945, 0.5303, 0.9623], ["Sr", 0.564, 0.5058, 0.7015], ["Ho", 0.0866, 0.1728, 0.8084], ["Ho", 0.6388, 0.7562, 0.8596], ["O", 0.3328, 0.6998, 0.7124], ["O", 0.813, 0.1701, 0.9607], ["Sr", 0.3353, 0.3419, 0.9331], ["Sr", 0.222, 0.6503, 0.7568], ["O", 0.8569, 0.1715, 0.6054], ["Ho", 0.659, 0.6522, 0.933], ["Ho", 0.0938, 0.1031, 0.6304], ["O", 0.917, 0.4379, 0.9093], ["O", 0.2395, 0.8449, 0.6059], ["Ho", 0.7288, 0.7498, 0.63], ["Sr", 0.3508, 0.2906, 0.8609], ["Ho", 0.3052, 0.3638, 0.7597], ["Sr", 0.34, 0.6615, 0.8929], ["O", 0.5864, 0.0854, 0.9134], ["Sr", 0.3486, 0.6716, 0.8234], ["Sr", 0.6857, 0.9827, 0.8078], ["Ho", 0.6028, 0.198, 0.6884], ["Ho", 0.9649, 0.0364, 0.8748], ["Ho", 0.9088, 0.1523, 0.6871], ["O", 0.8265, 0.3724, 0.8544], ["Sr", 0.8822, 0.7637, 0.8116], ["N", 0.5024, 0.2007, 0.8412], ["O", 0.2846, 0.8911, 0.7668], ["Sr", 0.683, 0.3128, 0.9322], ["O", 0.1732, 0.9905, 0.6557], ["O", 0.6936, 0.385, 0.7133], ["O", 0.294, 0.1581, 0.607], ["O", 0.2317, 0.1344, 0.7497], ["Sr", 0.94, 0.5384, 0.7038], ["O", 0.6169, 0.8362, 0.6061], ["Ho", 0.0956, 0.9096, 0.7549], ["N", 0.7658, 0.9338, 0.662], ["O", 0.137, 0.2843, 0.9624], ["Sr", 0.3522, 0.9794, 0.9345], ["O", 0.3214, 0.1517, 0.9599], ["O", 0.5045, 0.9432, 0.9634], ["O", 0.1781, 0.3344, 0.6076], ["O", 0.1106, 0.9855, 0.8144], ["O", 0.2065, 0.773, 0.9076], ["O", 0.5823, 0.896, 0.7643], ["O", 0.3842, 0.5786, 0.7799], ["O", 0.8964, 0.0863, 0.9128], ["Sr", 0.3741, 0.386, 0.6386], ["Sr", 0.9009, 0.27, 0.7503], ["Ho", 0.7138, 0.4292, 0.7588], ["Sr", 0.6331, 0.1053, 0.8677], ["N", 0.4678, 0.5518, 0.8502], ["O", 0.7361, 0.8423, 0.9621], ["O", 0.166, 0.6195, 0.8552], ["O", 0.1275, 0.8255, 0.9622], ["O", 0.0656, 0.8025, 0.7171], ["Ho", 0.5112, 0.0259, 0.7478], ["Ho", 0.5698, 0.8399, 0.6908], ["Ho", 0.3753, 0.0539, 0.633], ["O", 0.5439, 0.5292, 0.6082], ["O", 0.8272, 0.6566, 0.6053], ["O", 0.0096, 0.0651, 0.7098], ["O", 0.3151, 0.3729, 0.7121], ["N", 0.8956, 0.1154, 0.8365], ["N", 0.0418, 0.2273, 0.8493], ["Ho", 0.6821, 0.9807, 0.9348], ["O", 0.0256, 0.4934, 0.9624], ["Sr", 0.0109, 0.371, 0.6343], ["O", 0.6648, 0.0591, 0.7106], ["Sr", 0.2602, 0.8507, 0.6906], ["Sr", 0.3624, 0.7206, 0.6303], ["Sr", 0.3559, 0.1014, 0.7995], ["O", 0.9435, 0.9401, 0.606], ["O", 0.5553, 0.4966, 0.756], ["O", 0.4379, 0.6085, 0.6646], ["O", 0.113, 0.2514, 0.6625]]}, "definitions": "The barrier for holes is the channel's valence edge less the insulator's, and that for electrons is the insulator's conduction edge less the channel's. By our own rule, the glass's valence edge passes over one filled level for every 20 anions, which in oxides usually puts it 0.2 to 0.7 eV under the highest, and with nitrogen can put it further. Its conduction edge passes over up to as many empty levels that are spread over fewer than ten atoms.", "run_times": ["r²SCAN and HSE06 on the channel's crystal in our DFT code (4 atoms): 11 s on 16 vCPUs (Intel Xeon).", "melt, quench and vibrations of the glass with PET-MAD, 6 runs (101 atoms): 872 to 2,084 s each on 4 vCPUs (AMD EPYC, Intel Xeon).", "r²SCAN relaxation of the glass in our DFT code, 6 runs (101 atoms): 338 to 835 s each on 16 vCPUs (AMD EPYC, Intel Xeon).", "levels of the glass in our DFT code, once with HSE06 and twice with dielectric-dependent PBE0, 6 runs (101 atoms): 311 to 2,455 s each on 16 vCPUs (AMD EPYC, Intel Xeon).", "melt and quench of the insulator on the channel with PET-MAD, 10 runs (282 atoms): 1,030 to 6,044 s each on 16 vCPUs (AMD EPYC, Intel Xeon).", "r²SCAN relaxation of the stack in our DFT code, 10 runs (372 atoms): 423 to 3,792 s each on 16 vCPUs (AMD EPYC, Intel Xeon)."]}